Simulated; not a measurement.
{"formula": "TaNi2Ir", "space_group": "P4/mmm", "property": "optical response and colour of a metal", "method": {"name": "r²SCAN", "program": "dft", "known_error": "In our tests on 21 metals, its reflectance near 633 nm missed the measured one by 4 percentage points in the median, but by 19 to 28 in copper, TiN and AuAl₂, and in an earlier test by 38 in VN."}, "notes": ["The spectrum is that of independent particles, without local fields or spin–orbit coupling. The free electrons' damping isn't calculated, but taken as 0.1 eV. The transitions between bands are smeared by 0.1 eV, and their lifetimes, which would smooth peaks and dips, are left out.", "A reflectance is a flat surface's at normal incidence, and the colour is that of its mirror reflection in daylight. They and ε are means over polarisations. The film is free-standing and has that mean ε, and the sunlight is AM1.5G. The sphere is far smaller than the wavelength, and a value for a range is a mean over photon energy.", "The lowest plasmon is taken as the first energy at which ε₁ rises through zero with an ε₂ under 2, or under 5 if that zero is sharp. The strongest peak of energy loss can lie far higher. Over 8 eV ε₁ often grazes zero, so the plasmon can be many eV wide, and another zero could have counted. Its energy hasn't been tested against measurement."], "caution": "The crystal's structure or ground state is in some doubt; see the notes after the results.", "values": {"unscreened_plasma_energy_of_free_electrons_eV": 2.86, "least_unscreened_plasma_energy_over_polarisations_eV": 2.79, "polarisation_of_plasmon_and_onset": "none, as they are those of the mean ε", "lowest_plasmon_eV": 16.6, "interband_onset_eV": null, "reflectance_percent": {"450 nm": 60, "550 nm": 64, "633 nm": 65, "650 nm": 64}, "permittivity_at_633_nm": {"ε1": 19, "ε2": 53}, "interband_ε2": {"0.5 eV": 20, "0.75 eV": 22, "1 eV": 31, "1.25 eV": 35, "1.5 eV": 36, "2 eV": 52, "3 eV": 27, "5 eV": 10}, "colour_CIELAB": {"L*": 84, "a*": -1, "b*": 3, "C*": 3}, "sunlight_absorbed_by_an_opaque_piece_percent": 40, "daylight_through_a_10_nm_film_percent": 8, "width_of_hyperbolic_range_eV": 0.0, "absorption_of_a_small_sphere_in_water_um2_per_um3": {"400 to 700 nm": 7.3, "700 to 1350 nm": 2.1}, "mean_interband_ε2_from_800_to_2500_nm": 29}, "structure": {"cell": {"a": 3.72, "c": 3.775}, "sites": [["Ta", "1a", 0, 0, 0], ["Ni", "2e", 0, 0.5, 0.5], ["Ir", "1c", 0.5, 0.5, 0]], "relaxed_in": "r²SCAN", "starting_structure": "a calculated one from the Alexandria database"}, "ground_state": {"method": "r²SCAN", "program": "dft", "energy_above_hull_meV_per_atom": 27, "magnetic_order": "none"}, "notes_on_the_results": {"notes": ["The free electrons' plasma energy is 2.86 eV (2.9 across c and 2.8 along c). The mean ε₁ first rises through zero at 0.42 eV, but with an ε₂ of 35 that is too damped to count as a plasmon. The lowest zero that is sharp, or has little loss, is the plasmon at 16.60 eV.", "Up to 8 eV, the mean ε₂ of the transitions between bands has local peaks of 52 at 2.0 eV and 6.5 at 6.8 eV. It is already over 1 at 0.3 eV, the lowest energy that is looked at, so no onset is given. A clear window, in which it stays under 1 just above the plasmon, is looked for only where the plasmon lies under 5 eV.", "The absorption of a small sphere of it in water has no strong, clear peak between 0.5 and 5 eV, but rises to 48 μm² per μm³ by 5 eV. The sphere's plasmon needs ε₁ near −3.5 and a small ε₂.", "From 2.39 eV to 3.45 eV, ε₁ is negative for one polarisation and positive for another, and that is the widest of several such stretches. But to count as hyperbolic it has to be larger in size than ε₂ in both, and no such range is 0.05 eV wide. Within that stretch it comes nearest at 3.16 eV, where ε is −4.5 + 25i across c and 4.0 + 23i along c.", "The remaining notes are on the crystal's structure and ground state.", "The crystal lies 27 meV per atom above another structure of this formula, one from OQMD in space group Cmcm."]}, "run_times": {"this_property": ["r²SCAN single point with independent-particle optics (4 atoms, 1,024 k-points, 73 bands, k·p interpolation between the k-points): 33 s on 4 vCPUs (AMD EPYC)."]}}